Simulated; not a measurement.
{"formula": "AgInTeSe", "space_group": "I2_12_12_1", "property": "shifts of the vibrations at Γ with pressure", "method": {"name": "harmonic modes at Γ, from force constants by displacements in r²SCAN+rVV10, in cells with 2% less and more volume, with the shape and atoms relaxed", "program": "The DFT code, with our own scripts for the modes and their slopes", "known_error": "In our tests on 14 insulators without moments, half of 62 measured slopes, all under 10 cm⁻¹ per GPa, were met within 0.4, and nine in ten within 1.1."}, "notes": ["A Grüneisen parameter is −d ln ν/d ln V, and a slope is that times the frequency over the bulk modulus, both at zero pressure and 0 K.", "Under 50 cm⁻¹ neither a Grüneisen parameter nor a slope counts as a value, since a small error in the forces can change them much.", "In our tests, two codes' Grüneisen parameters differed by up to 0.15 for lines above 170 cm⁻¹, and mostly by up to 0.4 for those from 90 to 150, and none under 90 was compared. For a line near 90 cm⁻¹ that pressure softens fast, they were −5.9 and −4.4.", "Polar modes are taken at their transverse frequencies.", "The values leave out spin–orbit coupling.", "The remaining notes are on the crystal's structure and ground state.", "r²SCAN+rVV10 puts Cu's and Ag's filled d levels too high, so such a compound's gap is typically 0.6 to 1.1 eV too narrow, and can close.", "With spin–orbit coupling a gap in r²SCAN+rVV10 is usually too narrow, so it needn't be nearer the real one than the gap without."], "caution": "Some of these results are doubtful; see the notes after them.", "structure": {"cell": {"a": 6.239, "b": 6.37, "c": 12.242}, "sites": [["Ag", "4c", 0, 0.25, 0.1101], ["In", "4c", 0, 0.25, 0.6203], ["Te", "4a", 0.7618, 0, 0.25], ["Se", "4b", 0.25, 0.9871, 0]], "relaxed_in": "r²SCAN+rVV10", "starting_structure": "a calculated one from the Materials Project"}, "values": {"highest_mode_slope_cm-1_per_GPa": 6.2, "highest_mode_gruneisen_parameter": 1.5, "least_gruneisen_parameter_of_modes_from_50_cm-1": -1.1, "modes": [{"frequency_cm-1": 19, "symmetry": "B2", "allowed_in": "Raman and infrared", "gruneisen_parameter": null, "slope_cm-1_per_GPa": null, "kinetic_energy_and_motion": "Ag 59%, Te 21%"}, {"frequency_cm-1": 23, "symmetry": "B3", "allowed_in": "Raman and infrared", "gruneisen_parameter": null, "slope_cm-1_per_GPa": null, "kinetic_energy_and_motion": "Ag 59%, Se 20%"}, {"frequency_cm-1": 42, "symmetry": "B1", "allowed_in": "Raman and infrared", "gruneisen_parameter": null, "slope_cm-1_per_GPa": null, "kinetic_energy_and_motion": "Ag 41%, In 31%, Te 21%"}, {"frequency_cm-1": 51, "symmetry": "A", "allowed_in": "Raman", "gruneisen_parameter": -0.4, "slope_cm-1_per_GPa": -0.4, "kinetic_energy_and_motion": "Ag 57%, Te 18%, In 18%"}, {"frequency_cm-1": 54, "symmetry": "B2", "allowed_in": "Raman and infrared", "gruneisen_parameter": -1.1, "slope_cm-1_per_GPa": -1.2, "kinetic_energy_and_motion": "In 41%, Te 37%, Ag 20%"}, {"frequency_cm-1": 56, "symmetry": "B3", "allowed_in": "Raman and infrared", "gruneisen_parameter": -1.0, "slope_cm-1_per_GPa": -1.2, "kinetic_energy_and_motion": "In 56%, Se 24%, Ag 16%"}, {"frequency_cm-1": 101, "symmetry": "B3", "allowed_in": "Raman and infrared", "gruneisen_parameter": 1.3, "slope_cm-1_per_GPa": 2.8, "kinetic_energy_and_motion": "Ag 68%, In 16%"}, {"frequency_cm-1": 113, "symmetry": "B2", "allowed_in": "Raman and infrared", "gruneisen_parameter": 2.8, "slope_cm-1_per_GPa": 6.7, "kinetic_energy_and_motion": "Ag 57%, In 30%; stretches Ag–Se"}, {"frequency_cm-1": 119, "symmetry": "A", "allowed_in": "Raman", "gruneisen_parameter": 1.4, "slope_cm-1_per_GPa": 3.4, "kinetic_energy_and_motion": "Ag 41%, In 29%, Te 28%"}, {"frequency_cm-1": 129, "symmetry": "B1", "allowed_in": "Raman and infrared", "gruneisen_parameter": 1.9, "slope_cm-1_per_GPa": 5.0, "kinetic_energy_and_motion": "Te 74%, Ag 21%"}, {"frequency_cm-1": 132, "symmetry": "B2", "allowed_in": "Raman and infrared", "gruneisen_parameter": 1.9, "slope_cm-1_per_GPa": 5.4, "kinetic_energy_and_motion": "Te 61%, Ag 38%"}, {"frequency_cm-1": 141, "symmetry": "B1", "allowed_in": "Raman and infrared", "gruneisen_parameter": 1.9, "slope_cm-1_per_GPa": 5.7, "kinetic_energy_and_motion": "Se 73%; stretches Ag–Se"}, {"frequency_cm-1": 144, "symmetry": "A", "allowed_in": "Raman", "gruneisen_parameter": 1.5, "slope_cm-1_per_GPa": 4.4, "kinetic_energy_and_motion": "Te 43%, Se 40%, In 16%"}, {"frequency_cm-1": 151, "symmetry": "B3", "allowed_in": "Raman and infrared", "gruneisen_parameter": 2.8, "slope_cm-1_per_GPa": 8.8, "kinetic_energy_and_motion": "Se 66%, Ag 29%; stretches Ag–Se"}, {"frequency_cm-1": 155, "symmetry": "B1", "allowed_in": "Raman and infrared", "gruneisen_parameter": 1.3, "slope_cm-1_per_GPa": 4.2, "kinetic_energy_and_motion": "Te 64%, Se 28%"}, {"frequency_cm-1": 174, "symmetry": "B2", "allowed_in": "Raman and infrared", "gruneisen_parameter": 1.55, "slope_cm-1_per_GPa": 5.6, "kinetic_energy_and_motion": "In 51%, Te 47%"}, {"frequency_cm-1": 175, "symmetry": "B3", "allowed_in": "Raman and infrared", "gruneisen_parameter": 1.48, "slope_cm-1_per_GPa": 5.4, "kinetic_energy_and_motion": "In 58%, Te 38%"}, {"frequency_cm-1": 188, "symmetry": "A", "allowed_in": "Raman", "gruneisen_parameter": 1.6, "slope_cm-1_per_GPa": 6.3, "kinetic_energy_and_motion": "Se 52%, In 36%; stretches In–Se"}, {"frequency_cm-1": 192, "symmetry": "B2", "allowed_in": "Raman and infrared", "gruneisen_parameter": 1.57, "slope_cm-1_per_GPa": 6.3, "kinetic_energy_and_motion": "Se 53%, In 42%; stretches In–Se"}, {"frequency_cm-1": 195, "symmetry": "B1", "allowed_in": "Raman and infrared", "gruneisen_parameter": 1.47, "slope_cm-1_per_GPa": 5.9, "kinetic_energy_and_motion": "Se 69%, In 26%; stretches In–Se"}, {"frequency_cm-1": 198, "symmetry": "B3", "allowed_in": "Raman and infrared", "gruneisen_parameter": 1.5, "slope_cm-1_per_GPa": 6.2, "kinetic_energy_and_motion": "Se 67%, In 32%; stretches In–Se"}], "bulk_modulus_GPa": 48, "percent_change_of_axes_for_1_percent_of_volume": {"a": 0.39, "b": 0.25, "c": 0.36}}, "ground_state": {"method": "r²SCAN+rVV10", "program": "dft", "energy_above_hull_meV_per_atom": 11, "magnetic_order": "none"}, "notes_on_the_results": {"notes": ["The lowest frequency is too near zero to tell whether the crystal would distort, since for such a vibration a real one under 20 cm⁻¹ can't be told from an imaginary one.", "A separate calculation of its harmonic spectrum, by frozen waves, found no imaginary mode at its own wavevectors."]}, "run_times": {"this_property": ["r²SCAN+rVV10 relaxation in a fixed cell, 3 runs (8 atoms, 147 k-points): from 44 s (3 steps) to 88 s (5 steps) on 4 vCPUs (Intel Xeon), summing to 3.3 min.", "r²SCAN+rVV10 relaxation in a fixed cell, 5 runs (8 atoms, 147 k-points): from 12 s (3 steps) to 24 s (5 steps) on 16 vCPUs, summing to 90 s.", "r²SCAN+rVV10 finite-difference Γ-point phonons with their ground state, 4 runs (8 atoms): from 60 s (147 k-points) to 8.2 min (600 k-points) on 16 vCPUs, summing to 16 min.", "Together these used 4.8 vCPU-hours."]}}